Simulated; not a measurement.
{"formula": "SrPdZn2In", "space_group": "Imm2", "property": "relaxed structure and formation energy", "method": {"name": "r²SCAN", "program": "dft", "known_error": "On alloys and other crystals with few anions or none in our tests, it missed measured formation enthalpies by 0.05 eV per atom and volumes by 1.5% on average. Its competing phases and elements may have used any of our builds. Put on one zero, their energies agreed within 0.13 meV per atom in nine of ten, but about one magnetic run in fifty ended in another state."}, "notes": ["A learned potential took the relaxation's first steps, and DFT finished it. No distortion of lower symmetry was looked for, except any that an order of spins or orbitals brings, so the crystal may be unstable against one.", "The hull is built from a list of measured and predicted phases of these elements, in the same method. Most of those were relaxed by a learned potential and then loosely by DFT, which in a few left the potential's cell as it was.", "In our tests the cohesive energies of 22 transition metals missed by 0.4 eV per atom on average, and a compound carries its elements' errors in proportion.", "The states at the Fermi level are averaged over about 0.1 eV.", "A label such as Zn1 counts that element's sites, in the structure's order.", "Our list of phases has no other structure of this formula, so none was compared."], "structure": {"cell": {"a": 4.382, "b": 4.394, "c": 11.333}, "sites": [["Sr", "2a", 0, 0, 0], ["Pd", "2a", 0, 0, 0.3875], ["Zn", "2a", 0, 0, 0.6104], ["Zn", "2b", 0, 0.5, 0.2568], ["In", "2b", 0, 0.5, 0.7514]], "relaxed_in": "r²SCAN", "before_relaxation": {"source": "a calculated one from the Alexandria database", "space_group": "Imm2", "cell": {"a": 4.366, "b": 4.389, "c": 11.733}, "sites": [["Sr", "2a", 0, 0, 0], ["Pd", "2a", 0, 0, 0.3907], ["Zn", "2a", 0, 0, 0.6082], ["Zn", "2b", 0, 0.5, 0.2594], ["In", "2b", 0, 0.5, 0.7529]]}}, "values": {"formation_energy_eV_per_atom": -0.452, "energy_above_hull_meV_per_atom": 88, "cohesive_energy_eV_per_atom": 2.7, "band_gap_eV": 0.0, "states_at_fermi_level_per_eV_per_atom": 0.52, "unenhanced_sommerfeld_coefficient_mJ_per_K2_per_mol_of_atoms": 1.22, "density_g_per_cm3": 6.69, "volume_Å3_per_atom": 21.82, "magnetic_order": "none", "dimensions_of_bonding": 3, "is_polar": true, "nearest_neighbours_Å": {"Pd–Zn": 2.53, "Pd–In": 2.68, "Sr–Zn": 3.35}, "neighbours": {"Sr": "8 Zn (4 at 3.35, 2 at 3.52 and 2 at 3.65 Å), 4 Pd at 3.35 Å and 4 In (2 at 3.57 and 2 at 3.59 Å)", "Pd": "3 Zn (1 at 2.53 and 2 at 2.65 Å), 2 In at 2.68 Å and 4 Sr at 3.35 Å", "Zn1": "1 Pd at 2.53 Å, 2 In at 2.72 Å, 2 Zn at 2.75 Å and 4 Sr at 3.35 Å", "Zn2": "2 Pd at 2.65 Å, 2 Zn at 2.75 Å, 4 In at 3.10 Å and 4 Sr (2 at 3.52 and 2 at 3.65 Å) [distorted cuboctahedron]", "In": "2 Pd at 2.68 Å, 6 Zn (2 at 2.72 and 4 at 3.10 Å) and 4 Sr (2 at 3.57 and 2 at 3.59 Å) [distorted cuboctahedron]"}, "lowest_mixture_of_other_formulas": [{"formula": "SrPd2Zn3", "space_group": "P6/mmm", "share_of_atoms": 0.549, "formation_energy_eV_per_atom": -0.561, "structure_is_by_analogy": true}, {"formula": "SrIn2", "space_group": "P6_3/mmc", "share_of_atoms": 0.3, "formation_energy_eV_per_atom": -0.621, "structure_is_from": "the Materials Project"}, {"formula": "Sr4Zn51", "space_group": "R-3", "share_of_atoms": 0.117, "formation_energy_eV_per_atom": -0.219, "structure_is_from": "the Materials Project"}, {"formula": "PdZn", "space_group": "P4/mmm", "share_of_atoms": 0.034, "formation_energy_eV_per_atom": -0.596, "structure_is_from": "the Materials Project"}], "energy_above_that_mixture_meV_per_atom": 88}, "notes_on_the_results": {"notes": ["The formation energy is relative to fcc Sr (ferromagnetic in r²SCAN, unlike the real metal; the moments lower that metal by about 8 meV per Sr atom), fcc Pd (ferromagnetic in r²SCAN, unlike the real metal; the moments lower that metal by about 10 meV per Pd atom), hcp Zn and tetragonal In.", "No lower state came from starting with parallel spins."]}, "run_times": {"relaxation_and_ground_state": ["The learned potential PET-MAD, first guess at the structure, which DFT may not use (5 atoms): 14 s on 4 vCPUs (AMD EPYC).", "r²SCAN single point, 5 runs (5 atoms): from 8 s (288 k-points, light settings) to 20 s (864 k-points) on 4 vCPUs (AMD EPYC), summing to 71 s.", "r²SCAN relaxation (5 atoms, 432 k-points, 5 steps): 26 s on 4 vCPUs (AMD EPYC).", "r²SCAN single point with band energies (5 atoms, 392 k-points, bands at 327 k-points): 23 s on 4 vCPUs (AMD EPYC).", "Together these used 8.9 vCPU-minutes."]}}